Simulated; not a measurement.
{"formula": "Ba2Cu2RhF12", "space_group": "P-1", "property": "electronic permittivity and Born charges", "method": {"name": "HSE06 perturbation theory, with the ions held, on the structure from r²SCAN, in its magnetic order", "program": "dft", "known_error": "In our tests of HSE06 on 15 magnetic insulators, beside four in which it gave no value or didn't finish, the electronic permittivity was typically 6% from the measured one, and no crystal's mean error was much over 10%, except in two compounds of Eu, whose values were 20 and 51% too high, but no tested crystal had a moment on a 4d or 5d metal."}, "notes": ["The indices and the reflectance, at normal incidence, hold well below the gap and above the vibrations, and the polarisability is by Clausius and Mossotti's relation. A single permittivity is a mean over directions, and the single index and the reflectance follow from the mean electronic permittivity. The principal indices are listed lowest first, and the birefringence is their spread.", "Tensors have x along a and y in the plane of a and b, and a Born tensor is that of the atom at its site's listed position, with a row for each direction of the field. An element's sites are numbered in the structure's order.", "The structure's stability wasn't tested in HSE06.", "The remaining notes are on the crystal's structure and ground state.", "r²SCAN can choose the wrong magnetic order, or give one to a crystal that really has none."], "caution": "Some of these results are doubtful; see the notes after them.", "values": {"electronic_permittivity": 4.83, "refractive_index": 2.2, "principal_refractive_indices": [1.648, 1.662, 3.002], "birefringence": 1.354, "reflectance_below_the_gap": 0.14, "electronic_polarisability_Å3_per_formula_unit": 30.5, "electronic_permittivity_tensor": [[6.19, 1.47, -2.74], [1.47, 3.35, -1.19], [-2.74, -1.19, 4.96]], "born_charges_e": [{"site": "Ba", "mean": 2.86, "tensor": [[2.84, -0.09, -0.15], [0.14, 2.88, 0.06], [-0.14, 0.25, 2.85]]}, {"site": "Cu", "mean": 2.24, "tensor": [[1.74, 0.4, -0.49], [-0.23, 2.32, -0.18], [0.62, -0.45, 2.65]]}, {"site": "Rh", "mean": 3.96, "tensor": [[5.2, 1.56, 0.7], [0.77, 3.99, 0.28], [-1.52, -0.86, 2.71]]}, {"site": "F1", "mean": -1.13, "tensor": [[-0.87, -0.42, -0.13], [-0.38, -1.95, -0.01], [0.06, 0.15, -0.58]]}, {"site": "F2", "mean": -1.22, "tensor": [[-2.46, 0.72, -1.47], [-0.34, -0.36, -0.15], [0.42, -0.35, -0.84]]}, {"site": "F3", "mean": -1.7, "tensor": [[-0.45, -1.77, 1.93], [0.42, -1.95, 0.93], [-0.64, 1.7, -2.69]]}, {"site": "F4", "mean": -1.26, "tensor": [[-1.03, 0.58, 0.65], [0.02, -0.96, 0.08], [-0.17, -0.7, -1.78]]}, {"site": "F5", "mean": -0.63, "tensor": [[-1.21, 0.67, -0.11], [0.29, -0.51, -0.37], [0.4, -0.48, -0.17]]}, {"site": "F6", "mean": -1.15, "tensor": [[-1.15, -0.87, -0.57], [-0.31, -1.47, -0.49], [0.22, 0.31, -0.82]]}]}, "structure": {"cell": {"a": 5.308, "b": 6.963, "c": 7.336, "alpha": 64.92, "beta": 70.32, "gamma": 73.11}, "sites": [["Ba", "2i", 0.2123, 0.2952, 0.274], ["Cu", "2i", 0.448, 0.7192, 0.3342], ["Rh", "1a", 0, 0, 0], ["F", "2i", 0.0358, 0.7134, 1.0029], ["F", "2i", 0.0955, 0.8914, 0.2676], ["F", "2i", 0.2419, 0.4608, 0.5518], ["F", "2i", 0.3336, 0.8421, 0.5375], ["F", "2i", 0.3767, 1.0098, 0.852], ["F", "2i", 0.4771, 0.4026, 0.8631]], "relaxed_in": "r²SCAN", "starting_structure": "a guess, made by putting other elements into another crystal's structure, and relaxing or resizing it with learned potentials"}, "ground_state": {"method": "r²SCAN", "program": "dft", "energy_above_hull_meV_per_atom": 0, "magnetic_order": "antiferromagnetic", "kind_of_order_is_decided_in_this_method": false}, "notes_on_the_results": {"notes": ["Where the gap without exact exchange is narrow or closed, as it is here, HSE06's electronic permittivity can be far off.", "The remaining notes are on the crystal's structure and ground state.", "The magnetic order is undecided, since the lowest states are too close to rank with confidence.", "A non-collinear magnetic order, of which none was calculated, is likely to be lower.", "Without a U, the gap in r²SCAN of a compound with moments on an open d shell can be several times too narrow."]}, "run_times": {"this_property": ["HSE06 single point (34 atoms, 20 k-points, spin-polarised): 2.6 min on 16 vCPUs (Intel Xeon).", "HSE06 DFPT permittivity and Born charges with their ground state (34 atoms, 20 k-points, further k-points of its own for the field's response, spin-polarised): 32 min on 32 vCPUs (Intel Xeon).", "Together these used 18 vCPU-hours."]}}